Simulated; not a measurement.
{"series": "SiH2I2* → SiHI2* + H* on CsCl-type RuSi(110)", "what_changes": "the layer that covers the face", "about": "These values are gathered from the members' own records, and the series may have further members that aren't given here. A pair of members is compared in the methods that have both. The methods disagree on it if two put it in opposite orders, each by more than any stated margin, and it's otherwise too close to tell if one is within that margin. Signs are counted likewise. A percentage is null where the mean size is within the margin. Agreement between methods doesn't show that they're right.", "quantities": [{"quantity": "the top above the free molecule, in eV", "methods_and_checks": ["Plane-wave PAW DFT. rev-vdW-DF2 made the structures and vibrations, from starts that learned potentials proposed, and r²SCAN+rVV10, optB88-vdW and RPBE are single points on those structures. optB88-vdW is close kin to rev-vdW-DF2, so their agreement shows little. RPBE has no dispersion, so it binds large fragments too weakly, to the slab and to each other. A star marks what is adsorbed. Energies are electronic, with no zero-point energy unless they say so. PET-MAD ran with D3 dispersion. A covered cell keeps its whole layer, and no barrier to getting through that is counted. Against 15 barriers of small molecules on Ru, Rh, Ir and NiAl, derived from measurements (three are those of functionals that match molecular beams, one of them RPBE), the mean absolute error was 0.41 eV (46% of the mean size) in rev-vdW-DF2, 0.50 (55%) in r²SCAN+rVV10, 0.35 (39%) in optB88-vdW and 0.16 (18%) in RPBE. On average rev-vdW-DF2 put the 7 from the gas 0.56 eV (77%) too low, the 5 splittings on the surface 0.29 eV (31%) too low and the 3 recombinations 0.28 eV (22%) too high. In rev-vdW-DF2, 29 differences between them of over 0.2 eV (0.87 on average) were 58% off, and 86% had the right sign. So rev-vdW-DF2 missed our pass mark (0.2 eV and 25%, with differences under 50% off and 85% right in sign). RPBE met it. Trends between faces are barely tested. No measured case had a halogen, a precursor or a large ligand, or was on Mo or a silicide. That check is of clean faces. Among spectators only two values were checked, water's binding among O on Ru and CO's barrier to burning among O on Rh (with 0.44 of a layer, against the measured 0.5), and the mean absolute error was 0.18 eV (20% of the mean size) in rev-vdW-DF2, 0.33 (37%) in r²SCAN+rVV10, 0.18 (21%) in optB88-vdW and 0.27 (30%) in RPBE. These are too few for a pass."], "members": [{"member": "none", "note": "The saddle's mode hardly changes the reacting Si–H distance, so it's mainly another motion, such as a turn, a slide or an approach to the slab.", "rev-vdW-DF2": -1.64, "r²SCAN+rVV10": -1.81, "optB88-vdW": -1.46, "RPBE": -0.49}, {"member": "tmm*, 2 in the cell, or 2.1 a nm² (tmm is trimethylenemethane, C4H6)", "note": "Its own record lists doubts. ", "rev-vdW-DF2": -1.26, "r²SCAN+rVV10": -1.34, "optB88-vdW": -1.23, "RPBE": 0.32}, {"member": "PF3*, 3 in the cell, or 3.1 a nm²", "note": "Its own record lists doubts.", "rev-vdW-DF2": -0.8, "r²SCAN+rVV10": -0.9, "optB88-vdW": -0.75, "RPBE": 1.04}, {"member": "I*, 5 in the cell, or 5.1 a nm²", "note": "Its own record lists doubts.", "optB88-vdW": 0.14, "RPBE": 1.86}, {"member": "CO*, 6 in the cell, or 6.2 a nm²", "note": "Its own record lists doubts.", "rev-vdW-DF2": -0.53, "r²SCAN+rVV10": -0.72, "optB88-vdW": -0.43, "RPBE": 1.26}, {"member": "Cl*, 7 in the cell, or 7.2 a nm²", "note": "Its own record lists doubts. ", "rev-vdW-DF2": 0.13, "r²SCAN+rVV10": 0.19, "optB88-vdW": 0.28, "RPBE": 2.1}, {"member": "O*, 12 in the cell, or 12.3 a nm²", "note": "Its own record lists doubts.", "rev-vdW-DF2": 0.34, "r²SCAN+rVV10": 0.37, "optB88-vdW": 0.19, "RPBE": 1.64}, {"member": "Si*, 14 in the cell, or 14.4 a nm²", "note": "Its own record lists doubts.", "r²SCAN+rVV10": 0.12, "optB88-vdW": -0.11, "RPBE": 0.9}]}]}